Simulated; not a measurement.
{"series": "Scattering at the faces of Mo (bcc), with a thin quenched layer of Ru", "what_changes": "the face", "about": "These values are gathered from the members' own records, and the series may have further members that aren't given here. A pair of members is compared in the methods that have both. The methods disagree on it if two put it in opposite orders, each by more than any stated margin, and it's otherwise too close to tell if one is within that margin. Signs are counted likewise. A percentage is null where the mean size is within the margin. Agreement between methods doesn't show that they're right.", "quantities": [{"quantity": "drift_lost", "methods_and_checks": ["Plane-wave PAW DFT in the DFT code gave the probabilities with which the face reflects each Bloch state at the Fermi level of a half-infinite crystal into each other one. Boltzmann's equation then gave what that costs a current along the face, with the crystal's own band velocities and one mean free path for all states. Nothing is fitted. Structures were relaxed in r²SCAN (with rVV10 under a sheet), in cells about 1 nm wide, but for steps and ordered layers. A learned potential first relaxed any defects and roughness, and annealed or melted any cover that was laid at random, which may have ordered. All methods share those structures. Faces and their endings were chosen by their geometry, and not by their energies. drift_lost is 0 for a face that keeps every electron's velocity along it, and 1 for a diffuse one, and it passes 1 where electrons are turned back. One minus it is the specularity that gives a thick film the same resistivity under Fuchs' boundary condition on this crystal's own Fermi surface. That isn't the one that the free-electron formula would fit, nor the share that keeps its wavevector. The added resistivity times the thickness is for one such face on a film that is much thicker than the mean free path, and doesn't depend on that path. Both are means over the current's directions in the face, unless one is named. A point defect's cross-section is the rise in drift_lost over the flat bare face's, times the area for each defect. The atoms are frozen. Left out are roughness on scales beyond the cell, any conduction by surface states or by a covering layer itself, collisions while an electron lingers at the face, and a thin film's own quantised bands. This method missed its lab check. The main method differed from 14 measured rises in resistivity of thin single-crystal films, of 6 elemental metals, by a factor of 1.8 on average (all too low), with a guessed roughness or cover and the other face diffuse. In the one magnet it was over fourfold too low. It differed from 12 measured effects of covering or roughening a face by a factor of 2.0 on average, and on differences between one metal's covers did hardly better than predicting none. Nearly all of those measurements are from one laboratory. No compound has a firm check. Earlier calculations of scattering at faces missed too. For adsorbates in eight small cells, a cutoff of 570 eV, a thicker slab and a denser self-consistent mesh each moved drift_lost by at most 1.5%, four times the summed k-points by at most 3% (but one bare face's by 7%), and a deeper and finer relaxation by at most 6%. Cells 1.5 times as wide moved it by at most 3% for four rough faces and by +13% for an oxidised one, and raised four lone adsorbates' cross-sections by 0 to 23%. A smearing of 0.2 eV can itself change a face's reflections. Quantum wave packets, in tight-binding models fitted to DFT, were run on wide unrelaxed films 4 to 10 nm thick, with a lifetime of 15 fs. Their rise over the bulk's resistivity was the following multiple of this model's for the same finite film: 1.07 to 1.4 for rough Cu(111) and Cu(100), 1.4 to 1.6 for rough Rh(111), 1.6 to 2.4 for rough Mo(100), 0.8 to 0.9 for flat Cu(111), 1.2 to 1.3 for flat Rh(111), and 1.6 to 1.9 for flat Mo(100). On flat Cu(100) they gave a rise of 2 to 4%, where this model gives under 0.5%."], "members": [{"member": "Mo(110)", "note": "So thin a metal can crystallise as it cools, and its scattering then hangs on how its count of atoms fits the cell. Here each sample formed planes, of 16+16 atoms. The two samples have the same energy within 5 meV, and are probably one ordered structure, so their mean isn't one over disorder.", "r²SCAN": 0.417, "PBEsol": 0.437, "LAK": 0.396}, {"member": "Mo(100)", "note": "In this cell the flat bare face is reconstructed, with its outermost atoms 0.25 Å rms off the crystal's period. It may differ in another cell or when warm. So thin a metal can crystallise as it cools, and its scattering then hangs on how its count of atoms fits the cell. Here each sample formed planes, of 16+16+15+1 or 16+16+13+3 atoms.", "r²SCAN": 0.863, "PBEsol": 0.862, "LAK": 0.864}, {"member": "Mo(211)", "note": "So thin a metal can crystallise as it cools, and its scattering then hangs on how its count of atoms fits the cell. Here each sample formed planes, of 12+12+23+1 atoms. The two samples have the same energy within 5 meV, and are probably one ordered structure, so their mean isn't one over disorder.", "r²SCAN": 0.635, "PBEsol": 0.656, "LAK": 0.633}], "agreement": {"margin": 0.02, "all methods": {"on_each_member's_sign": {"agree": 3, "disagree": 0}, "on_each_pair's_order": {"agree": 3, "disagree": 0}}, "PBEsol against r²SCAN": {"on_each_member's_sign": {"agree": 3, "disagree": 0}, "on_each_pair's_order": {"agree": 3, "disagree": 0}, "mean_difference": 0.0133, "mean_absolute_difference_as_percent_of_the_mean_size": 2.2, "mean_absolute_difference_in_changes_between_members_as_percent_of_their_mean_size": 4.9}, "LAK against r²SCAN": {"on_each_member's_sign": {"agree": 3, "disagree": 0}, "on_each_pair's_order": {"agree": 3, "disagree": 0}, "mean_difference": -0.00733, "mean_absolute_difference_as_percent_of_the_mean_size": 1.3, "mean_absolute_difference_in_changes_between_members_as_percent_of_their_mean_size": 4.9}}}, {"quantity": "one face's added resistivity times the film's thickness, in µΩ cm nm", "methods_and_checks": ["Plane-wave PAW DFT in the DFT code gave the probabilities with which the face reflects each Bloch state at the Fermi level of a half-infinite crystal into each other one. Boltzmann's equation then gave what that costs a current along the face, with the crystal's own band velocities and one mean free path for all states. Nothing is fitted. Structures were relaxed in r²SCAN (with rVV10 under a sheet), in cells about 1 nm wide, but for steps and ordered layers. A learned potential first relaxed any defects and roughness, and annealed or melted any cover that was laid at random, which may have ordered. All methods share those structures. Faces and their endings were chosen by their geometry, and not by their energies. drift_lost is 0 for a face that keeps every electron's velocity along it, and 1 for a diffuse one, and it passes 1 where electrons are turned back. One minus it is the specularity that gives a thick film the same resistivity under Fuchs' boundary condition on this crystal's own Fermi surface. That isn't the one that the free-electron formula would fit, nor the share that keeps its wavevector. The added resistivity times the thickness is for one such face on a film that is much thicker than the mean free path, and doesn't depend on that path. Both are means over the current's directions in the face, unless one is named. A point defect's cross-section is the rise in drift_lost over the flat bare face's, times the area for each defect. The atoms are frozen. Left out are roughness on scales beyond the cell, any conduction by surface states or by a covering layer itself, collisions while an electron lingers at the face, and a thin film's own quantised bands. This method missed its lab check. The main method differed from 14 measured rises in resistivity of thin single-crystal films, of 6 elemental metals, by a factor of 1.8 on average (all too low), with a guessed roughness or cover and the other face diffuse. In the one magnet it was over fourfold too low. It differed from 12 measured effects of covering or roughening a face by a factor of 2.0 on average, and on differences between one metal's covers did hardly better than predicting none. Nearly all of those measurements are from one laboratory. No compound has a firm check. Earlier calculations of scattering at faces missed too. For adsorbates in eight small cells, a cutoff of 570 eV, a thicker slab and a denser self-consistent mesh each moved drift_lost by at most 1.5%, four times the summed k-points by at most 3% (but one bare face's by 7%), and a deeper and finer relaxation by at most 6%. Cells 1.5 times as wide moved it by at most 3% for four rough faces and by +13% for an oxidised one, and raised four lone adsorbates' cross-sections by 0 to 23%. A smearing of 0.2 eV can itself change a face's reflections. Quantum wave packets, in tight-binding models fitted to DFT, were run on wide unrelaxed films 4 to 10 nm thick, with a lifetime of 15 fs. Their rise over the bulk's resistivity was the following multiple of this model's for the same finite film: 1.07 to 1.4 for rough Cu(111) and Cu(100), 1.4 to 1.6 for rough Rh(111), 1.6 to 2.4 for rough Mo(100), 0.8 to 0.9 for flat Cu(111), 1.2 to 1.3 for flat Rh(111), and 1.6 to 1.9 for flat Mo(100). On flat Cu(100) they gave a rise of 2 to 4%, where this model gives under 0.5%."], "members": [{"member": "Mo(110)", "note": "So thin a metal can crystallise as it cools, and its scattering then hangs on how its count of atoms fits the cell. Here each sample formed planes, of 16+16 atoms. The two samples have the same energy within 5 meV, and are probably one ordered structure, so their mean isn't one over disorder.", "r²SCAN": 4.39, "PBEsol": 4.48, "LAK": 4.31}, {"member": "Mo(100)", "note": "In this cell the flat bare face is reconstructed, with its outermost atoms 0.25 Å rms off the crystal's period. It may differ in another cell or when warm. So thin a metal can crystallise as it cools, and its scattering then hangs on how its count of atoms fits the cell. Here each sample formed planes, of 16+16+15+1 or 16+16+13+3 atoms.", "r²SCAN": 11.04, "PBEsol": 10.56, "LAK": 11.62}, {"member": "Mo(211)", "note": "So thin a metal can crystallise as it cools, and its scattering then hangs on how its count of atoms fits the cell. Here each sample formed planes, of 12+12+23+1 atoms. The two samples have the same energy within 5 meV, and are probably one ordered structure, so their mean isn't one over disorder.", "r²SCAN": 7.29, "PBEsol": 7.31, "LAK": 7.5}], "agreement": {"margin": 0.3, "all methods": {"on_each_member's_sign": {"agree": 3, "disagree": 0}, "on_each_pair's_order": {"agree": 3, "disagree": 0}}, "PBEsol against r²SCAN": {"on_each_member's_sign": {"agree": 3, "disagree": 0}, "on_each_pair's_order": {"agree": 3, "disagree": 0}, "mean_difference": -0.123, "mean_absolute_difference_as_percent_of_the_mean_size": 2.6, "mean_absolute_difference_in_changes_between_members_as_percent_of_their_mean_size": 8.6}, "LAK against r²SCAN": {"on_each_member's_sign": {"agree": 3, "disagree": 0}, "on_each_pair's_order": {"agree": 3, "disagree": 0}, "mean_difference": 0.237, "mean_absolute_difference_as_percent_of_the_mean_size": 3.8, "mean_absolute_difference_in_changes_between_members_as_percent_of_their_mean_size": 9.9}}}]}